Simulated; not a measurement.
{"formula": "Ba2Mg3F10", "space_group": "C2/m", "property": "vacancy", "of": {"defect": "Mg vacancy", "site": ["Mg", "4i", 0.3227, 0, 0.984], "charge": 0}, "method": {"name": "r²SCAN supercell, relaxed in a fixed cell", "program": "dft", "known_error": "In 25 pure metals the vacancy's energy was 0.3 eV from the measured one on average and up to 1.1 eV off, and five vacancies other than O's in compounds with a gap were 0.2 to 1.1 eV too low; no alloy or metallic compound was checked, and of magnetic compounds only two oxides, whose O vacancies were 0.3 and 0.9 eV too high."}, "notes": ["It is in a supercell of 120 atoms that repeats every 10.0 Å.", "In the compound the chemical potential of Mg is at most its element's, and wherever it is lower, the vacancy costs less by as much.", "Only the neutral defect was calculated, though in a crystal with a gap a charged one may cost less.", "An element's sites are numbered in the order in which the structure lists them.", "The remaining notes are on the crystal's structure and ground state.", "The gap of a halide in r²SCAN is typically 25 to 35% too narrow, by our tests."], "caution": "Some of these results are doubtful; see the notes after them.", "values": {"formation_energy_with_its_atom_put_in_its_element_eV": 13.28, "the_same_with_no_atom_moved_eV": 13.9, "element_as": "hcp Mg (space group P6_3/mmc)", "change_of_net_moment_muB": 2.0}, "structure": {"cell": {"a": 18.487, "b": 5.931, "c": 7.783, "beta": 112}, "sites": [["Ba", "4i", 0.1143, 0, 0.7203], ["Ba", "4i", 0.2172, 0, 0.3154], ["Mg", "4g", 0, 0.2465, 0], ["Mg", "4i", 0.3227, 0, 0.984], ["Mg", "4i", 0.4262, 0, 0.5456], ["F", "4e", 0.25, 0.25, 0], ["F", "4h", 0, 0.2805, 0.5], ["F", "4i", 0.0168, 0, 0.1801], ["F", "4i", 0.2634, 0, 0.7195], ["F", "4i", 0.3664, 0, 0.2566], ["F", "4i", 0.4781, 0, 0.8179], ["F", "8j", 0.1107, 0.2473, 0.0263], ["F", "8j", 0.148, 0.262, 0.4736]], "relaxed_in": "r²SCAN", "starting_structure": "a calculated one from the Materials Project"}, "ground_state": {"method": "r²SCAN", "program": "dft", "energy_above_hull_meV_per_atom": 0, "magnetic_order": "none"}, "notes_on_the_results": {"notes": ["Those differ slightly, which adds to the error of any difference between the runs, and can by itself fail a check.", "Of the sites that DFT relaxed, the cheapest is Mg2.", "Relaxing moves the nearest atoms: 6 F by between 0.37 Å inwards and 0.21 Å outwards. The distances that shorten by 0.4 Å or more, to under 3.6 Å, are 1 F–F from 2.85 to 2.03 Å and 1 F–F from 3.75 to 3.29 Å.", "The crystal's gap in r²SCAN is 8.20 eV, and the vacancy leaves 1.0 empty states in it, about 1.7 eV above the valence band, and 1.0 empty states about 0.2 eV above the valence band. Its filled levels lie up to about 0.1 eV above the valence band.", "Many real oxides, nitrides and halides trap a hole on one or two anions beside a cation's vacancy, and a functional without exact exchange tends to spread it. So such a vacancy's empty levels may lie much deeper in the gap, and nothing here shows that it is a shallow acceptor.", "A learned potential (PET-OMat) gave DFT its first guesses, and found no other low minimum by pushing the atoms around this vacancy. 12 further starting structures for DFT had a new bond between two of the vacancy's anions. One of those gave the lowest form, though those anions moved apart again. Also relaxed: Mg2 from its first guess, 0.04 eV higher (its largest move is F's 0.70 Å); Mg3 from its first guess, 0.08 eV higher (its largest move is F's 0.75 Å and its highest filled level lies about 0.4 eV above the valence band); Mg2 from a starting structure with bonded anions, 0.14 eV higher (its largest move is F's 0.21 Å); Mg1, 0.48 eV higher; Mg3 from a starting structure with bonded anions, 0.75 eV higher."]}, "run_times": {"this_property": ["The learned potential PET-OMat, relaxations of a supercell with a vacancy (119 atoms, 3 defect positions): 85 s on 16 vCPUs (Intel Xeon).", "r²SCAN relaxation in a fixed cell, 34 runs (8 k-points): from 62 s (119 atoms, 8 steps) to 12 min (119 atoms, spin-polarised, 12 steps) on 16 vCPUs, summing to 2.9 h.", "r²SCAN single point, 56 runs: from 15 s (30 atoms, 48 k-points) to 12 min (119 atoms, 8 k-points, spin-polarised) on 16 vCPUs, summing to 3.4 h.", "r²SCAN single point (30 atoms, 32 k-points): 34 s on 4 vCPUs (Intel Xeon).", "r²SCAN single point, 11 runs (119 atoms, 8 k-points, spin-polarised): 3.1 to 17 min each on 16 vCPUs, summing to 90 min.", "r²SCAN single point, 2 runs (119 atoms, 8 k-points, spin-polarised): 38 to 45 min each on 32 vCPUs (Intel Xeon).", "r²SCAN single point, with its SCF unconverged, 2 runs (119 atoms, 8 k-points, spin-polarised): 19 to 30 min each on 16 vCPUs (Intel Xeon).", "Together these used 182 vCPU-hours.", "Its runs, timed or not, include those on the perfect crystal, but not any shared ones behind its element's energy."]}}